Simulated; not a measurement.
{"formula": "DyTi2Ga4", "space_group": "I4/mmm", "property": "relaxed structure and formation energy", "method": {"name": "r²SCAN", "program": "our DFT code", "known_error": "On compounds of trivalent lanthanides with 4f in the core in our tests, it missed measured volumes by 1.5% and five formation enthalpies by 0.1 eV per atom on average. Its competing phases and elements may have used one too. Put on one zero, their energies agreed within 0.13 meV per atom in nine of ten, but about one magnetic run in fifty ended in another state."}, "notes": ["A learned potential took the relaxation's first steps, and DFT finished it. No distortion of lower symmetry was looked for, except any that an order of spins or orbitals brings, so the crystal may be unstable against one.", "The hull is built from a list of measured and predicted phases of these elements, in the same method. Most of those were relaxed by a learned potential and then loosely by DFT, which in a few left the potential's cell as it was.", "The states at the Fermi level are averaged over about 0.1 eV.", "Our list of phases has no other structure of this formula, so none was compared.", "Dy is calculated as trivalent, with its 4f electrons held in the core, so their moment and levels are left out. Its PAW file is pslibrary's, regenerated with an added f projector that was set by agreement with VASP.", "Holding 4f in the core leaves false steps in formation energy from one lanthanide to the next. The energy above the hull mostly cancels these steps. A frozen 4f shell overstates the lanthanides' contraction. In our r²SCAN tests against measured cells, insulators' volumes were typically 2% too large with Pr or Nd and 1 to 2% too small with Dy to Tm, against 0.5% too large with Y, La or Lu.", "r²SCAN can give a metal moments that are too large, or that the real one lacks, and can choose the wrong order."], "values": {"formation_energy_eV_per_atom": -0.612, "energy_above_hull_meV_per_atom": 20, "band_gap_eV": 0.0, "states_at_fermi_level_per_eV_per_atom": 0.51, "unenhanced_sommerfeld_coefficient_mJ_per_K2_per_mol_of_atoms": 1.2, "density_g_per_cm3": 7.24, "volume_Å3_per_atom": 17.61, "magnetic_order_without_4f_moments": "antiferromagnetic", "kind_of_order_is_decided_in_this_method": true, "net_moment_without_4f_moments_μB_per_formula_unit": 0.0, "dimensions_of_bonding": 3, "is_polar": false, "nearest_neighbours_Å": {"Ga–Ga": 2.59, "Ti–Ti": 2.77, "Dy–Ga": 2.88}, "neighbours": {"Dy": "12 Ga (4 at 2.88 and 8 at 3.32 Å) and 8 Ti at 3.61 Å", "Ti": "2 Ti at 2.77 Å, 8 Ga at 2.79 Å and 4 Dy at 3.61 Å", "Ga": "4 Ga (2 at 2.59 and 2 at 2.96 Å), 4 Ti at 2.79 Å and 3 Dy (1 at 2.88 and 2 at 3.32 Å)"}, "lowest_mixture_of_other_formulas": [{"formula": "TiGa", "space_group": "P4/mmm", "share_of_atoms": 0.571, "formation_energy_eV_per_atom": -0.527, "structure_is_from": "the Materials Project"}, {"formula": "DyGa2", "space_group": "P6/mmm", "share_of_atoms": 0.429, "formation_energy_eV_per_atom": -0.769, "structure_is_from": "the Materials Project"}], "energy_above_that_mixture_meV_per_atom": 20}, "structure": {"cell": {"a": 6.671, "c": 5.54}, "sites": [["Dy", "2a", 0, 0, 0], ["Ti", "4d", 0, 0.5, 0.25], ["Ga", "8h", 0.3056, 0.3056, 0]], "relaxed_in": "r²SCAN", "before_relaxation": {"source": "a calculated one from the Materials Project", "space_group": "I4/mmm", "cell": {"a": 6.721, "c": 5.424}, "sites": [["Dy", "2a", 0, 0, 0], ["Ti", "4d", 0, 0.5, 0.25], ["Ga", "8h", 0.303, 0.303, 0]]}}, "measured": ["The measured magnetic order of its Dy atoms is ferromagnetic, by neutron diffraction (Saad et al., 2018). The calculation holds the 4f electrons of Dy in the core, and so leaves out their moments.", "A real order can be non-collinear, or repeat over a longer distance than any of the few arrangements that are calculated."], "notes_on_the_results": {"notes": ["The formation energy is relative to hcp Dy (taken without spin, though weak 5d moments would lower it by about 20 meV per atom), ω-Ti (lower in r²SCAN than its usual form) and α-Ga.", "The relaxed crystal is itself among the listed phases, one from the Materials Project, and the Materials Project or the COD lists a sample in its space group."]}, "run_times": {"relaxation_and_ground_state": ["The learned potential PET-OMat, first guess at the structure, which DFT may not use (7 atoms): 7 s on 4 vCPUs (Intel Xeon).", "Our DFT code, r²SCAN single point, 11 runs: from 9 s (7 atoms, 96 k-points, spin-polarised) to 34 s (7 atoms, 720 k-points, spin-polarised) on 4 vCPUs (AMD EPYC), summing to 3.6 min.", "Our DFT code, r²SCAN single point, 6 runs (spin-polarised): from 11 s (14 atoms, 180 k-points, light settings) to 34 s (28 atoms, 128 k-points, light settings) on 16 vCPUs (AMD EPYC), summing to 2.0 min.", "Our DFT code, r²SCAN relaxation, 3 runs (spin-polarised): from 10 s (7 atoms, 7×7×7 k-mesh, 6 steps) to 37 s (14 atoms, 360 k-points, 5 steps) on 16 vCPUs (AMD EPYC), summing to 60 s.", "Our DFT code, r²SCAN single point, 2 runs (spin-polarised, light settings): 24 s (14 atoms, 180 k-points) and 68 s (28 atoms, 108 k-points) on 16 vCPUs (AMD EPYC).", "Our DFT code, r²SCAN single point with band energies (14 atoms, 360 k-points, bands at 108 k-points, spin-polarised): 26 s on 16 vCPUs (AMD EPYC).", "Together these used 94 vCPU-minutes."]}}